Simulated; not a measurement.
{"formula": "Zr2Mn2Si2C", "space_group": "C2/m", "property": "plasma frequency and Fermi velocity", "method": {"name": "r²SCAN", "program": "The DFT code and BoltzTraP2 26.3.1", "known_error": "In our tests on 28 metals, its plasma frequencies missed the measured ones by 13% in the median and were mostly too high, most of all in the magnets Fe and FeSn, at 1.7 and 2.6 times the measured."}, "notes": ["BoltzTraP2 interpolated the bands from 845 irreducible k-points. The sums over the Fermi surface are at 300 K, without spin–orbit coupling. The plasma frequency is Drude's, unscreened. All electrons are taken to have one mean free path λ, which isn't calculated. Correlations that make electrons heavier are left out.", "These are the figures of the magnetic order that is given, and can change much with that order.", "The remaining notes are on the crystal's structure and ground state.", "r²SCAN can give a metal moments that are too large, or that the real one lacks, and can choose the wrong order."], "structure": {"cell": {"a": 10.228, "b": 3.633, "c": 6.529, "beta": 125.47}, "sites": [["Zr", "4i", 0.435, 0, 0.7099], ["Mn", "4i", 0.2068, 0, 0.0924], ["Si", "4i", 0.1417, 0, 0.672], ["C", "2a", 0, 0, 0]], "relaxed_in": "r²SCAN", "starting_structure": "a calculated one from the Alexandria database"}, "values": {"plasma_frequency_eV": 2.3, "rms_fermi_velocity_1e5_m_per_s": 2.49, "resistivity_times_mean_free_path_1e-16_ohm_m2": 25.4, "lowest_plasma_frequency_eV": 1.88, "highest_plasma_frequency_eV": 2.55, "resistivity_times_mean_free_path_along_best_axis_1e-16_ohm_m2": 22.2, "resistivity_times_mean_free_path_along_worst_axis_1e-16_ohm_m2": 32.9}, "ground_state": {"method": "r²SCAN", "program": "dft", "energy_above_hull_meV_per_atom": 65, "magnetic_order": "antiferromagnetic"}, "notes_on_the_results": {"notes": ["The plasma frequency is 2.55 eV along b, 2.42 at 23° from [101] and 1.88 at 7° from [10−1], with a root mean square of 2.30. On their own k-mesh, these sums have 0.46 states per eV and atom at the Fermi level.", "The resistivity times λ is 22.2 × 10⁻¹⁶ Ω m² along b, 23.6 at 19° from the normal to the bc plane and 32.9 at 19° from c, with a harmonic mean of 25.4."]}, "run_times": {"this_property": ["r²SCAN single point with band energies, 6 runs (14 atoms, 576 k-points, spin-polarised): from 26 s (bands at 124 k-points) to 59 s (bands at 320 k-points) on 16 vCPUs (AMD EPYC), summing to 4.4 min.", "BoltzTraP2, band interpolation and Boltzmann transport, 3 runs (14 atoms, 14 bands): from 4 s (124 irreducible k-points) to 8 s (845 irreducible k-points) on 4 vCPUs (AMD EPYC), summing to 16 s.", "Together these used 72 vCPU-minutes."]}}